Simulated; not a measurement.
{"step": "CHCHCHC* → CCHCHC* + H*", "face": "C54-TiSi₂(111)", "about": "Part of a network of reactions for the thermal atomic layer deposition of TiSi2 on itself. The slab was cut from the crystal at rev-vdW-DF2's lattice (a = 4.805, b = 8.267, c = 8.541 Å), and is 6.9 Å thick, with its lowest 42% of atoms held and Si outermost. In rev-vdW-DF2 it had the lowest surface energy of 26 endings of 9 low-index faces that aren't polar, each in its smallest cell, at chemical potentials midway between those of the film's equilibria with its two neighbouring solids. In rev-vdW-DF2's tests of this slab with Cl, CO and an adatom, a finer k-mesh than the energies' moved an energy of adsorption by up to 0.01 eV (1.1%), a wider cell (where the site was the same) by 0.006 eV (0.5%), and more held layers by 0.04 eV (3.5%), where the percentages are of those energies' mean size. The film is taken to be this form of the crystal, though it may grow in another, or be amorphous.", "method": "Plane-wave PAW DFT in our DFT code. rev-vdW-DF2 made the structures and vibrations, from starts that learned potentials proposed, and r²SCAN+rVV10, optB88-vdW and RPBE are single points on those structures. optB88-vdW is close kin to rev-vdW-DF2, so their agreement shows little, and RPBE has no dispersion, so it binds large fragments too weakly. A star marks what is adsorbed. Each fragment is alone in its cell on a clean face, where a film that grows is crowded and rough. Energies are electronic, with no zero-point energy unless they say so. The slab is Ti24Si48, with its lowest 30 atoms held, in a cell of 1.36 nm² by 22.5 Å, with a dipole correction. Its k-mesh is 2×2 shifted for structures and 3×3 for energies, which are extrapolated from a Gaussian smearing of 0.2 eV. Each energy had a search for lower electronic states. rev-vdW-DF2's also tested for a magnet, and the other methods have spin only where it found one. Wavenumbers are with the slab held still, so by the reduced mass the stretch of a bond to one of its atoms is too low, by up to about half where that atom is much the lighter. Reactants and products are each at their lowest found, and apart, from runs that aren't among those timed here. Atoms count as bonded within 1.22 times the sum of their covalent radii plus 0.1 Å, and hollows of different stacking aren't told apart.", "search": "The learned potential PET-MAD began 18 scans and 40 guesses with the bonds half made, and refined the lowest, which it also tried at 24 other places. Another learned potential climbed from 32 copies of the lowest tops. DFT tried 2 of the lowest paths, and a lower one may exist. Moves between sites and conformers are taken to be faster than the step. One calculator jumped between all these structures, which is the likely cause of any warning on its trajectory's energy.", "known_errors": ["Against 15 barriers of small molecules on Ru, Rh, Ir and NiAl, derived from measurements (three are those of functionals that match molecular beams, one of them RPBE), the mean absolute error was 0.41 eV (46% of the mean size) in rev-vdW-DF2, 0.50 (55%) in r²SCAN+rVV10, 0.35 (39%) in optB88-vdW and 0.16 (18%) in RPBE. On average rev-vdW-DF2 put the 7 from the gas 0.56 eV (77%) too low, the 5 splittings on the surface 0.29 eV (31%) too low and the 3 recombinations 0.28 eV (22%) too high. In rev-vdW-DF2, 29 differences between them of over 0.2 eV (0.87 on average) were 58% off, and 86% had the right sign. So rev-vdW-DF2 missed our pass mark (0.2 eV and 25%, with differences under 50% off and 85% right in sign). RPBE met it. Trends between faces are barely tested. No measured case had a halogen, a precursor or a large ligand, or was on Mo or a silicide.", "A random 162 steps were searched again on PET-MAD alone, about three times as hard and from another seed. In rev-vdW-DF2 its top was over 0.1 eV lower (about 14% of a typical barrier) in 24, and that much higher in 11. Only 10 of the lower ones were converged saddles that lead to the products, and those were at most 0.5 eV lower.", "As a test of the program alone, VASP made r²SCAN+rVV10 single points on the same structures for 1099 steps of smaller fragments without spin. Its barriers differed from our DFT code's by a mean 0.004 eV (0.6% of their mean size), and by at most 0.03."], "outcome": "The top is a saddle that was converged on DFT's forces, with a negative curvature along its mode. DFT relaxations from its two sides gave the structures before and after it. Those could stop at 0.05 eV/Å, so either may be a shelf and no true minimum.", "top_above_the_reactants_eV": {"rev-vdW-DF2": 1.12, "r²SCAN+rVV10": 1.17, "optB88-vdW": 1.22, "RPBE": 1.14, "range": "0.10 eV, 9% of their mean size (0.10 eV without RPBE)"}, "reaction_energy_eV": {"rev-vdW-DF2": 0.3, "r²SCAN+rVV10": 0.31, "optB88-vdW": 0.35, "RPBE": 0.46, "range": "0.16 eV, 45% of their mean size (0.05 eV without RPBE)", "signs": "agree"}, "rates": {"about": "By transition-state theory, at kT/h over the highest in free energy of the top and the two sides, with no tunnelling, diffusion or count of equivalent paths. Where two fragments meet, a constant is per site, and is to be multiplied by both coverages. The adsorbate's atoms vibrate harmonically on a rigid slab, with imaginary modes and those under 50 cm⁻¹ raised to that, which understates the entropy of what is loosely bound.", "°C": [200, 300, 400], "forward": {"rev-vdW-DF2_zero_point_change_to_the_top_eV": -0.21, "rev-vdW-DF2_prefactor_over_the_top_at_300_°C_per_s": "2.0e+13", "log10_rate_constant_per_s": {"rev-vdW-DF2": [3.5, 5.3, 6.6], "r²SCAN+rVV10": [3.0, 4.9, 6.2], "optB88-vdW": [2.5, 4.5, 5.9], "RPBE": [3.3, 5.1, 6.4], "range": [1.0, 0.8, 0.7], "range_without_RPBE": [1.0, 0.8, 0.7]}}, "backward": {"rev-vdW-DF2_zero_point_change_to_the_top_eV": -0.08, "rev-vdW-DF2_prefactor_over_the_top_at_300_°C_per_s": "2.4e+13", "log10_rate_constant_per_s": {"rev-vdW-DF2": [5.3, 6.8, 7.9], "r²SCAN+rVV10": [4.9, 6.5, 7.6], "optB88-vdW": [4.9, 6.5, 7.6], "RPBE": [6.9, 8.1, 8.9], "range": [2.0, 1.6, 1.3], "range_without_RPBE": [0.4, 0.3, 0.3]}}}, "in_rev-vdW-DF2": {"apart": {"CHCHCHC*": "C to 2 Si and 1 Ti; C to 1 Ti (×2); C to 1 Si and 1 Ti", "CCHCHC*": "C to 3 Si and 2 Ti; C to 1 Ti (×2); C to 2 Si and 1 Ti", "H*": "H to 1 Si and 1 Ti"}, "along_the_path": {"before": {"eV_against_the_top_on_the_structures_mesh": -0.74, "parting_C6–H7_Å": 1.12, "bonded": "C to 2 Si and 2 Ti; C to 2 Si and 1 Ti"}, "top": {"eV_against_the_top_on_the_structures_mesh": 0.0, "parting_C6–H7_Å": 1.68, "bonded": "C to 2 Si and 2 Ti; C to 2 Si and 1 Ti; H to 1 Si and 1 Ti"}, "after": {"eV_against_the_top_on_the_structures_mesh": -0.15, "parting_C6–H7_Å": 2.25, "bonded": "C to 2 Si and 2 Ti; C to 2 Si and 1 Ti; H to 1 Si and 1 Ti"}}, "at_the_top": {"bonds_to_the_slab_Å": {"C1–Si(s)": [1.9, 1.94], "C1–Ti(s)": [2.25, 2.55], "C6–Si(s)": [1.95, 2.0], "C6–Ti(s)": [2.08], "H7–Ti(s)": [1.83], "H7–Si(s)": [1.87]}, "own_bonds_Å": {"C1–C2": 1.46, "C2–H3": 1.1, "C2–C4": 1.37, "C4–H5": 1.09, "C4–C6": 1.45}, "bader_charge_e": -3.17, "bader_charges_e": {"C1": -1.63, "C2": -0.0, "H3": 0.03, "C4": -0.02, "H5": 0.04, "C6": -1.41, "H7": -0.18}, "work_function_eV": {"clean": 4.68, "with_it": 4.43}, "d_band_centre_of_the_bonded_atoms_when_clean_eV": 1.1, "largest_move_of_a_slab_atom_Å": 0.47, "wavenumbers_cm-1": "984i 135 234 260 364 371 453 522 607 652 718 791 885 1020 1109 1142 1329 1429 1497 3027 3048", "structure_Å": "C1 0.00 0.00 0.34; C2 0.23 -0.52 1.69; H3 0.00 0.11 2.56; C4 0.76 -1.77 1.87; H5 0.95 -2.18 2.86; C6 1.16 -2.50 0.67; H7 0.50 -4.04 0.70; Ti(s) 1.26 0.71 -1.76; Ti(s) -1.80 -0.08 -1.00; Si(s) 0.24 -1.53 -0.81; Si(s) -0.34 1.86 0.15; Ti(s) 1.33 -3.84 -0.91; Si(s) 2.91 -1.92 0.06; Si(s) -0.24 -5.62 0.00"}}, "notes_on_the_results": {"doubts": ["CHCHCHC* moves an atom of the slab by 0.76 Å, so it doesn't simply lie on the face as that was cut.", "CCHCHC* moves an atom of the slab by 0.94 Å, so it doesn't simply lie on the face as that was cut."]}, "run_times": ["a search for a fragment's poses with the learned potential PET-MAD (79 atoms): 544 s on 16 vCPUs (AMD EPYC).", "a search for a step's saddles with the learned potential PET-MAD (79 atoms): 463 s on 16 vCPUs (AMD EPYC).", "rev-vdW-DF2 search for a saddle and its ends in our DFT code, with the learned potential PET-MAD choosing the steps (79 atoms): 342 s on 16 vCPUs (AMD EPYC).", "rev-vdW-DF2 relaxation of a slab in our DFT code (72 atoms): 25 s on 16 vCPUs (AMD EPYC).", "rev-vdW-DF2 single point on a slab in our DFT code, with a search for lower electronic states, 3 runs (72 to 79 atoms): 15 to 330 s each on 16 vCPUs (AMD EPYC).", "r²SCAN+rVV10 single point on a slab in our DFT code, with a search for lower electronic states, 2 runs (72 to 79 atoms): 68 to 119 s each on 16 vCPUs (AMD EPYC).", "optB88-vdW single point on a slab in our DFT code, with a search for lower electronic states, 2 runs (72 to 79 atoms): 23 to 36 s each on 16 vCPUs (AMD EPYC).", "RPBE single point on a slab in our DFT code, with a search for lower electronic states, 2 runs (72 to 79 atoms): 31 to 33 s each on 16 vCPUs (AMD EPYC).", "searches for saddles and their ends with a learned potential, and not DFT (79 atoms): 22 s on one shared H100.", "rev-vdW-DF2 force constants of an adsorbate by finite differences in our DFT code, 2 runs (79 atoms): 169 to 382 s each on 16 vCPUs (AMD EPYC)."]}